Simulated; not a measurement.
{"step": "Ti(N(CH3)2)Cl2* → TiCl2* + N(CH3)2*", "face": "C54-TiSi₂(131)", "about": "Part of a network of reactions for the thermal atomic layer deposition of TiSi2 on itself. The slab was cut from the crystal at rev-vdW-DF2's lattice (a = 4.805, b = 8.267, c = 8.541 Å), and is 7.5 Å thick, with its lowest 50% of atoms held and Si and Ti outermost. In rev-vdW-DF2 its surface energy is 10% above that of the lowest face that was tried, (111), at chemical potentials midway between those of the film's equilibria with its two neighbouring solids. In rev-vdW-DF2's tests of this slab with Cl, CO and an adatom, a finer k-mesh than the energies' moved an energy of adsorption by up to 0.01 eV (0.8%), a wider cell (where the site was the same) by 0.008 eV (0.5%), and more held layers by 0.01 eV (0.7%), where the percentages are of those energies' mean size. By rev-vdW-DF2's static energies this ending would take up more Si even at the film's Si-poor limit, so a lone fragment here binds to a face that would probably be partly covered. The film is taken to be this form of the crystal, though it may grow in another, or be amorphous.", "method": "Plane-wave PAW DFT in our DFT code. rev-vdW-DF2 made the structures and vibrations, from starts that learned potentials proposed, and r²SCAN+rVV10, optB88-vdW and RPBE are single points on those structures. optB88-vdW is close kin to rev-vdW-DF2, so their agreement shows little, and RPBE has no dispersion, so it binds large fragments too weakly. A star marks what is adsorbed. Each fragment is alone in its cell on a clean face, where a film that grows is crowded and rough. Energies are electronic, with no zero-point energy unless they say so. The slab is Ti24Si48, with its lowest 36 atoms held, in a cell of 1.11 nm² by 25 Å, with a dipole correction. Its k-mesh is 2×2 shifted for structures and 3×3 shifted for energies, which are extrapolated from a Gaussian smearing of 0.2 eV. Each energy had a search for lower electronic states. rev-vdW-DF2's also tested for a magnet, and the other methods have spin only where it found one. Wavenumbers are with the slab held still, so by the reduced mass the stretch of a bond to one of its atoms is too low, by up to about half where that atom is much the lighter. Reactants and products are each at their lowest found, and apart, from runs that aren't among those timed here. Atoms count as bonded within 1.22 times the sum of their covalent radii plus 0.1 Å, and hollows of different stacking aren't told apart.", "search": "The learned potential PET-MAD began 18 scans and 40 guesses with the bonds half made, and refined the lowest, which it also tried at 24 other places. Another learned potential climbed from 32 copies of the lowest tops. DFT tried 3 of the lowest paths, and a lower one may exist. Moves between sites and conformers are taken to be faster than the step. One calculator jumped between all these structures, which is the likely cause of any warning on its trajectory's energy.", "known_errors": ["Against 15 barriers of small molecules on Ru, Rh, Ir and NiAl, derived from measurements (three are those of functionals that match molecular beams, one of them RPBE), the mean absolute error was 0.41 eV (46% of the mean size) in rev-vdW-DF2, 0.50 (55%) in r²SCAN+rVV10, 0.35 (39%) in optB88-vdW and 0.16 (18%) in RPBE. On average rev-vdW-DF2 put the 7 from the gas 0.56 eV (77%) too low, the 5 splittings on the surface 0.29 eV (31%) too low and the 3 recombinations 0.28 eV (22%) too high. In rev-vdW-DF2, 29 differences between them of over 0.2 eV (0.87 on average) were 58% off, and 86% had the right sign. So rev-vdW-DF2 missed our pass mark (0.2 eV and 25%, with differences under 50% off and 85% right in sign). RPBE met it. Trends between faces are barely tested. No measured case had a halogen, a precursor or a large ligand, or was on Mo or a silicide.", "In all 26 whole reactions that were checked against tabulated enthalpies (of metal halides, carbonyls and RuO₄), all four methods put the way from the gaseous precursor to the film too far uphill, by a mean 1.6 to 1.9 eV a molecule (47% to 57% of the mean size). Their spread doesn't show this error, and how it's shared among the steps is unknown.", "A random 162 steps were searched again on PET-MAD alone, about three times as hard and from another seed. In rev-vdW-DF2 its top was over 0.1 eV lower (about 14% of a typical barrier) in 24, and that much higher in 11. Only 10 of the lower ones were converged saddles that lead to the products, and those were at most 0.5 eV lower.", "As a test of the program alone, VASP made r²SCAN+rVV10 single points on the same structures for 1099 steps of smaller fragments without spin. Its barriers differed from our DFT code's by a mean 0.004 eV (0.6% of their mean size), and by at most 0.03."], "outcome": "The top is a saddle that was converged on DFT's forces, with a negative curvature along its mode. DFT relaxations from its two sides gave the structures before and after it. Those could stop at 0.05 eV/Å, so either may be a shelf and no true minimum.", "top_above_the_reactants_eV": {"rev-vdW-DF2": 1.15, "r²SCAN+rVV10": 1.26, "optB88-vdW": 1.14, "RPBE": 1.25, "range": "0.12 eV, 10% of their mean size (0.12 eV without RPBE)"}, "reaction_energy_eV": {"rev-vdW-DF2": 0.22, "r²SCAN+rVV10": 0.33, "optB88-vdW": 0.21, "RPBE": 0.06, "range": "0.27 eV, 132% of their mean size (0.12 eV without RPBE)", "signs": "agree"}, "rates": {"about": "By transition-state theory, at kT/h over the highest in free energy of the top and the two sides, with no tunnelling, diffusion or count of equivalent paths. Where two fragments meet, a constant is per site, and is to be multiplied by both coverages. The adsorbate's atoms vibrate harmonically on a rigid slab, with imaginary modes and those under 50 cm⁻¹ raised to that, which understates the entropy of what is loosely bound.", "°C": [200, 300, 400], "forward": {"rev-vdW-DF2_zero_point_change_to_the_top_eV": 0.01, "rev-vdW-DF2_prefactor_over_the_top_at_300_°C_per_s": "5.5e+11", "log10_rate_constant_per_s": {"rev-vdW-DF2": [-0.6, 1.6, 3.1], "r²SCAN+rVV10": [-1.8, 0.6, 2.2], "optB88-vdW": [-0.5, 1.7, 3.1], "RPBE": [-1.6, 0.7, 2.3], "range": [1.3, 1.1, 0.9], "range_without_RPBE": [1.3, 1.1, 0.9]}}, "backward": {"rev-vdW-DF2_zero_point_change_to_the_top_eV": 0.02, "rev-vdW-DF2_prefactor_over_the_top_at_300_°C_per_s": "9.5e+10", "log10_rate_constant_per_s": {"rev-vdW-DF2": [0.9, 2.6, 3.8], "r²SCAN+rVV10": [0.8, 2.6, 3.8], "optB88-vdW": [0.9, 2.6, 3.8], "RPBE": [-1.9, 0.3, 1.8], "range": [2.8, 2.3, 2.0], "range_without_RPBE": [0.1, 0.0, 0.0]}}}, "in_rev-vdW-DF2": {"apart": {"Ti(N(CH3)2)Cl2*": "Ti to 3 Si and 2 Ti; N to 1 Ti; C to 1 Ti; Cl to 1 Ti", "TiCl2*": "Ti to 3 Si and 2 Ti; Cl to 1 Ti (×2)", "N(CH3)2*": "N to 1 Ti"}, "along_the_path": {"before": {"eV_against_the_top_on_the_structures_mesh": -0.34, "parting_Ti1–N6_Å": 2.12, "bonded": "Ti to 2 Si and 3 Ti; N to 1 Si; Cl to 1 Ti (×2)"}, "top": {"eV_against_the_top_on_the_structures_mesh": 0.0, "parting_Ti1–N6_Å": 2.9, "bonded": "Ti to 3 Si and 2 Ti; N to 1 Si; Cl to 1 Ti (×2)"}, "after": {"eV_against_the_top_on_the_structures_mesh": -0.16, "parting_Ti1–N6_Å": 3.95, "bonded": "Ti to 3 Si and 2 Ti; N to 1 Si; Cl to 1 Ti (×2)"}}, "at_the_top": {"bonds_to_the_slab_Å": {"Ti1–Si(s)": [2.47, 2.73, 2.88], "Ti1–Ti(s)": [2.91, 2.98], "N6–Si(s)": [1.84], "Cl11–Ti(s)": [2.48], "Cl12–Ti(s)": [2.44]}, "own_bonds_Å": {"C2–N6": 1.47, "N6–C7": 1.46, "Ti1–Cl11": 2.35, "Ti1–Cl12": 2.38}, "bader_charge_e": -0.73, "bader_charges_e": {"Ti1": 1.35, "C2": 0.31, "N6": -1.36, "C7": 0.31, "Cl11": -0.67, "Cl12": -0.68}, "work_function_eV": {"clean": 4.38, "with_it": 4.13}, "d_band_centre_of_the_bonded_atoms_when_clean_eV": 0.95, "largest_move_of_a_slab_atom_Å": 0.4, "wavenumbers_cm-1": "60i 82 86 94 111 146 171 179 192 216 229 258 267 302 336 351 370 501 900 1018 1064 1111 1118 1199 1366 1390 1412 1423 1441 1450 2780 2884 2886 2937 2948 3022", "structure_Å": "Ti1 0.00 0.00 1.55; C2 0.82 -3.37 3.08; H3 1.44 -4.29 3.21; H4 -0.20 -3.68 2.82; H5 0.79 -2.84 4.05; N6 1.38 -2.50 2.04; C7 2.76 -2.17 2.37; H8 3.40 -3.07 2.43; H9 3.21 -1.47 1.63; H10 2.82 -1.64 3.33; Cl11 -1.71 -1.38 2.38; Cl12 1.94 1.08 2.43; Si(s) 0.74 -0.75 -0.69; Si(s) -1.94 0.49 -0.53; Si(s) -0.38 2.30 0.12; Ti(s) -1.50 -1.93 -0.03; Ti(s) 2.25 1.20 0.01; Si(s) 0.98 -2.97 0.31"}}, "run_times": ["a search for a fragment's poses with the learned potential PET-MAD (84 atoms): 1,414 s on 16 vCPUs (Intel Xeon).", "a search for a step's saddles with the learned potential PET-MAD (84 atoms): 977 s on 16 vCPUs (AMD EPYC).", "rev-vdW-DF2 search for a saddle and its ends in our DFT code, with the learned potential PET-MAD choosing the steps (84 atoms): 470 s on 16 vCPUs (AMD EPYC).", "rev-vdW-DF2 relaxation of a slab in our DFT code (72 atoms): 31 s on 16 vCPUs (AMD EPYC).", "rev-vdW-DF2 single point on a slab in our DFT code, with a search for lower electronic states, 3 runs (72 to 84 atoms): 14 to 874 s each on 16 vCPUs (AMD EPYC, Intel Xeon).", "r²SCAN+rVV10 single point on a slab in our DFT code, with a search for lower electronic states, 2 runs (72 to 84 atoms): 104 to 202 s each on 16 vCPUs (AMD EPYC, Intel Xeon).", "optB88-vdW single point on a slab in our DFT code, with a search for lower electronic states, 2 runs (72 to 84 atoms): 31 to 170 s each on 16 vCPUs (AMD EPYC, Intel Xeon).", "RPBE single point on a slab in our DFT code, with a search for lower electronic states, 2 runs (72 to 84 atoms): 40 to 46 s each on 16 vCPUs (Intel Xeon).", "searches for saddles and their ends with a learned potential, and not DFT (84 atoms): 25 s on one shared H100.", "rev-vdW-DF2 force constants of an adsorbate by finite differences in our DFT code, 2 runs (84 atoms): 451 to 553 s each on 16 vCPUs (AMD EPYC)."]}